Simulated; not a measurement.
{"formula": "CsCuHfTe2Se", "space_group": "P2_1/m", "property": "Bader charges", "method": {"name": "r²SCAN+rVV10, with Bader's analysis of the density", "program": "our DFT code", "known_error": "In our tests on over 100 crystals, our DFT code's and VASP's mean charges of an element differed by 0.01 e in the median, and by about 0.3 e at most, in perchlorates, where our DFT code's match a calculation with all the electrons."}, "notes": ["Sites are numbered by element in the order of the structure's list, and are given only where an element's atoms differ by 0.05 e or more.", "A Bader charge is not an oxidation state: in a salt it's usually smaller, and in an alloy it also counts how the atoms share the space.", "Our own script averages the atoms' charges, and gives any maximum of the density on a bond between two like atoms of a non-metal or metalloid to those atoms.", "The values leave out spin–orbit coupling.", "The remaining notes are on the crystal's structure and ground state.", "r²SCAN+rVV10 puts Cu's and Ag's filled d levels too high, so such a compound's gap is typically 0.6 to 1.1 eV too narrow, and can close."], "structure": {"cell": {"a": 9.352, "b": 4.06, "c": 10.644, "beta": 116.56}, "sites": [["Cs", "2e", 0.0004, 0.25, 0.2305], ["Cu", "2e", 0.481, 0.25, 0.8987], ["Hf", "2e", 0.5279, 0.25, 0.3457], ["Te", "2e", 0.2477, 0.25, 0.6435], ["Te", "2e", 0.3245, 0.25, 0.0553], ["Se", "2e", 0.6512, 0.25, 0.6302]], "relaxed_in": "r²SCAN+rVV10", "starting_structure": "a calculated one from the Open Quantum Materials Database"}, "values": {"mean_charges_e": {"Cs": 0.77, "Cu": 0.18, "Hf": 1.96, "Te": -0.87, "Se": -1.17}, "charges_of_unlike_sites_e": {"Te1": -0.95, "Te2": -0.79}, "mean_basin_volumes_Å3": {"Cs": 37.6, "Cu": 15.1, "Hf": 14.1, "Te": 41.0, "Se": 31.6}}, "ground_state": {"method": "r²SCAN+rVV10", "program": "our DFT code", "energy_above_hull_meV_per_atom": 0, "magnetic_order": "none"}, "run_times": {"this_property": ["Our DFT code, r²SCAN+rVV10 single point with Bader charges (12 atoms, 120 k-points): 16 s on 16 vCPUs (Intel Xeon)."]}}